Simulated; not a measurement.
{"subject": "A step of wet etching: the Ge–Si bond of GeH(SiH₃)₂–SiH₃, attacked in water by H₂O₂ with F⁻, as an oxidant, with 3 further water molecules", "context": "The cluster is a free molecule that stands for one site of SiGe, with no lattice to hold it. The etchant is met in buffered HF with H₂O₂. Clusters and etchants are crossed systematically, so this needn't be a workable etch, and one step's rate isn't a film's etch rate.", "cluster_smiles": "[SiH3][GeH:1]([SiH3])[SiH3:2]", "etchant_smiles": "[OH:3][OH:4].[F-]", "numbered_atoms": "1 is the centre, 2 leaves it, and 3 or an atom like it attacks, and parts from 4. Protons on N, O, S and halogens are free to move, so the names are of the starting forms.", "total_charge": -1, "method": {"search": "A learned potential (OrbMol-v2), with a correction for the solvent that we fitted to DFT, searched at random for the complexes, intermediates and saddles, with protons passing directly or by way of the other molecules. It kept only paths on which the named etchant breaks the named bond, though a water may bind the centre too, and which leave the cluster's other bonds whole. So an attack by another of the molecules, on another bond or on a capping group may be faster. Most of that search ran on a quicker network that we taught to copy the potential, which then refined the lowest. A further search sought only a 1,2-shift, in which the oxidant's O binds one end of the bond, and the other end moves on to it as the oxidant splits. All structures are closed shells, so no path by way of radicals, or of the solid's own electrons and holes, was searched.", "structures_and_vibrations": "B3LYP-D4 in PySCF, in a C-PCM continuum of water with SMD's radii (but at least 2 Å for metals), then converged the lowest candidates, followed each saddle downhill to both its ends by relaxations in short steps, and gave the vibrations, by differences of its forces. Its basis is def2-SVP on H to F, and def2-TZVP on heavier atoms without the main groups' f functions, with diffuse functions on N, chalcogens and halogens. Every structure, vibration and energy here is from DFT or beyond. ", "energies": "Final energies are single points by PySCF, in the def2-TZVPD basis with density fitting, in SMD's continuum of water at 25 °C, with SMD18's radii for Br and I and at least 2 Å for each metal. Elements past Kr have def2's scalar-relativistic core potentials, and there is no other relativity, no spin–orbit coupling and no counterpoise correction. The second continuum is C-PCM, with 1.2 times the van der Waals radii (1.32 Å for H, and at least 2.4 Å for metals) and no surface tensions. The values in a vacuum are on the same structures. There most ions with two or more negative charges don't bind their last electrons, which only the basis holds in. CCSD(T) is a composite estimate of its basis limit in a vacuum, with ωB97M-V's solvation energy added: Hartree–Fock in quadruple zeta, MP2's correlation extrapolated from triple and quadruple zeta (both by PySCF), and Psi4's DLPNO-CCSD(T) less its local MP2 in triple zeta, with its normal cut-offs, but for a tight one on pairs and looser ones on triples. The bases are jun-cc-pV(n+d)Z for H, B to F and Al to Cl, cc-pwCVnZ for the d block, and aug-cc-pwCVnZ less its highest diffuse shell for the heavier p block, with core potentials from Cu on. The d block's outer cores and the heavier p block's d shells are correlated, and other cores are frozen. On 14 small reactions of ours, the local approximation was 0.014 eV (0.6% of their mean size) from canonical CCSD(T) on average, and at most 0.04 eV (3%), and bound every complex a little too weakly.", "charges_and_bond_orders": "Charges, Wiberg's bond orders (both in intrinsic atomic orbitals) and frontier levels are ωB97M-V's in SMD. Atoms are numbered by their lines in that point's own structure, and angles are in degrees.", "free_energies": "A free energy adds to each method's energy the zero-point and thermal terms of a rigid rotor and harmonic oscillator, with Grimme's free-rotor entropy for soft modes, at 1 mol/L. Each state is the lowest arrangement that was found for it, with no symmetry number or entropy of conformers, so values are for one bond. Changes of conformer and of hydrogen bonds, the moves of protons away from an intermediate's centre or within the reactants' and products' complexes, and a metal's uptake of water are all taken to be fast.", "barriers_and_rates": "The barrier is the largest rise in free energy along the path, from the separate reactants, their complex, or any intermediate that is reached before that rise's top. B3LYP-D4, with estimated thermal terms, judges which minima off the path are so reached. But where such a minimum seemed deep enough to raise the barrier, and its way in lay within about 30 kJ/mol of that top, ωB97M-V at 25 °C settles it for all methods. Every method's barrier is along the path that is lowest by ωB97M-V, which needn't be its own lowest. Rates are Eyring's, with no tunnelling or recrossing. The continuum is that of pure water at 25 °C at every temperature, which is a rough stand-in for a hot or concentrated bath, and its own entropy is counted in the energy. Bringing molecules together costs a gas's entropy here, so a barrier from the separate reactants probably grows too fast with temperature, by roughly 15 kJ/mol in 100 K, and these rates give no reliable activation energy."}, "known_errors": "These calculations missed their check against measurements, in every method. On 31 measured rates of molecules in water, ωB97M-V's barriers are 13 kJ/mol (17%) off on average, which is over a hundredfold in rate. It orders 49 of 53 clearly different pairs of molecules' rates rightly, but its differences are about as far off as the measured ones are large. Against 19 etch rates of Si, Ge and their compounds, each taken as one site's barrier, it's 27 kJ/mol (30%) off, and orders only 16 of 21 clear pairs rightly, so it doesn't predict selectivities. Its 22 activation energies are 30 kJ/mol (51%) too low on average. No molecule tested an oxidation, fluoride's attack on Si, or any bond of Si or Ge but Si–O, and nothing tested HfO₂, ZrO₂, a low-k film or any III–V compound but AlN. For bonds of Ge, ωB97M-V rightly makes SiGe slower than Si in TMAH, but with a barrier 40 kJ/mol (46%) too high. That of Ge in H₂O₂ is 57 (83%) too high, which wrongly makes it slower than Si there, though it really etches far faster. In our oxidations by peroxides, ωB97M-V is on average 14 kJ/mol (about 12% of the barrier) above CCSD(T) at 100 highest saddles whose O–O is over 1.7 Å, by up to 49, but on average level with it at 292 shorter ones. So a barrier with a long O–O is probably too high, and its choice between two mechanisms with unlike O–O lengths is unreliable. The products' complex is the lowest oxidised form that was found, which may lie further steps beyond the last saddle. In our own tests, three new searches in place of the one, with an earlier and less thorough way of following them up, moved 102 barriers by 4 kJ/mol (6%) on average, 13 of them by over 10, and by at most 26. Converging and vibrating the structures again in a triple-zeta basis on every atom moved 21 smaller cases' barriers by 1.2 kJ/mol (1.4%) on average, and by at most 4. The forces leave out the grid's response. Adding it, on a finer grid, moved 34 structures' free energies by 0.3 kJ/mol on average (0.4% of a typical barrier), and by at most 3.", "separate_reactants": {"about": "The zero of every level is the cluster alone at 1 mol/L, and the etchant together with its waters at 1 mol/L, each in the continuum. That leaves out the coming together of F⁻ and H₂O₂ from a dilute bath, whose free energy is −6 kJ/mol by ωB97M-V at 1 mol/L, from three waters round each. The etchant's waters are arranged as in a further search, for forms with fewer hydrogen bonds, whose softer vibrations lower the free energy. ", "cluster": {"centre": "Ge2", "centre's_charge": -0.13, "centre's_neighbours": [{"atoms": "Ge2–Si4", "group": "SiH₃, which leaves", "length_ang": 2.391, "bond_order": 0.99, "charge": 0.45}, {"atoms": "Ge2–Si1", "group": "SiH₃", "length_ang": 2.391, "bond_order": 0.99, "charge": 0.45, "angle_from_the_leaving_atom": 110}, {"atoms": "Ge2–Si3", "group": "SiH₃", "length_ang": 2.391, "bond_order": 0.99, "charge": 0.45, "angle_from_the_leaving_atom": 110}, {"atoms": "Ge2–H8", "group": "H", "length_ang": 1.547, "bond_order": 0.97, "charge": -0.05, "angle_from_the_leaving_atom": 108}], "highest_filled_eV": -9.609, "lowest_empty_eV": 1.008}, "etchant_with_its_waters": {"molecules": "H₂O₂ + F⁻ + 3 H₂O", "highest_filled_eV": -10.671, "imaginary_modes_counted_as_real_per_cm": ["10i"]}}, "mechanism": "oxidation in several steps", "lowest_path_found": [{"point": "the reactants' complex", "molecules": "GeSi₃H₁₀ + H₂O₂ + F⁻ + 3 H₂O", "free_energy_at_25_C_kJ_per_mol": {"ωB97M-V": 43.1, "PBE0-D3(BJ)": 40.4, "r²SCAN-D4": 39.2, "LC-ωPBE-D3(BJ)": 44.4, "ωB97M-V in C-PCM": 46.8}, "energy_without_thermal_terms_by_ωB97M-V_kJ_per_mol": -32.2, "centre": "Ge2", "centre's_charge": -0.13, "centre's_neighbours": [{"atoms": "Ge2–Si4", "group": "SiH₃, which leaves", "length_ang": 2.391, "bond_order": 0.99, "charge": 0.45}, {"atoms": "Ge2–Si1", "group": "SiH₃", "length_ang": 2.391, "bond_order": 0.99, "charge": 0.44, "angle_from_the_leaving_atom": 109}, {"atoms": "Ge2–Si3", "group": "SiH₃", "length_ang": 2.391, "bond_order": 0.99, "charge": 0.44, "angle_from_the_leaving_atom": 109}, {"atoms": "Ge2–H14", "group": "H", "length_ang": 1.543, "bond_order": 0.96, "charge": -0.05, "angle_from_the_leaving_atom": 108}]}, {"point": "saddle 1", "what": "Between the two ends of its descents, Si4–F7 forms.", "unstable_mode_per_cm": "124i", "that_mode_mostly_changes": ["Si4–F7"], "free_energy_at_25_C_kJ_per_mol": {"ωB97M-V": 64.1, "PBE0-D3(BJ)": 63.9, "r²SCAN-D4": 59.7, "LC-ωPBE-D3(BJ)": 72.8, "ωB97M-V in C-PCM": 60.6}, "energy_without_thermal_terms_by_ωB97M-V_kJ_per_mol": -18.6, "centre": "Ge2", "centre's_charge": -0.19, "centre's_neighbours": [{"atoms": "Ge2–Si4", "group": "SiH₃(F), which leaves", "length_ang": 2.445, "bond_order": 0.87, "charge": 0.59}, {"atoms": "Ge2–Si1", "group": "SiH₃", "length_ang": 2.395, "bond_order": 1.0, "charge": 0.41, "angle_from_the_leaving_atom": 110}, {"atoms": "Ge2–Si3", "group": "SiH₃", "length_ang": 2.393, "bond_order": 1.0, "charge": 0.42, "angle_from_the_leaving_atom": 115}, {"atoms": "Ge2–H14", "group": "H", "length_ang": 1.557, "bond_order": 0.96, "charge": -0.08, "angle_from_the_leaving_atom": 115}], "other_changing_bonds": [{"atoms": "Si4–F7", "length_ang": 2.244, "bond_order": 0.16}]}, {"point": "intermediate 1", "what": "an intermediate with the bond whole", "molecules": "GeSi₃H₁₀F⁻ + H₂O₂ + 3 H₂O", "free_energy_at_25_C_kJ_per_mol": {"ωB97M-V": 52.3, "PBE0-D3(BJ)": 52.2, "r²SCAN-D4": 50.9, "LC-ωPBE-D3(BJ)": 69.6, "ωB97M-V in C-PCM": 45.9}, "energy_without_thermal_terms_by_ωB97M-V_kJ_per_mol": -22.2, "centre": "Ge2", "centre's_charge": -0.27, "centre's_neighbours": [{"atoms": "Ge2–Si4", "group": "SiH₃(F), which leaves", "length_ang": 2.611, "bond_order": 0.67, "charge": 0.78}, {"atoms": "Ge2–Si1", "group": "SiH₃", "length_ang": 2.406, "bond_order": 1.0, "charge": 0.38, "angle_from_the_leaving_atom": 118}, {"atoms": "Ge2–Si3", "group": "SiH₃", "length_ang": 2.405, "bond_order": 1.01, "charge": 0.38, "angle_from_the_leaving_atom": 114}, {"atoms": "Ge2–H14", "group": "H", "length_ang": 1.576, "bond_order": 0.95, "charge": -0.11, "angle_from_the_leaving_atom": 119}]}, {"point": "saddle 2", "what": "Between the two ends of its descents, Ge2–O6 forms, Si4–O6 forms, Ge2–Si4 breaks, O5–O6 breaks and H22 moves from O6 to O5.", "unstable_mode_per_cm": "506i", "that_mode_mostly_changes": ["O5–O6", "Ge2–O6"], "free_energy_at_25_C_kJ_per_mol": {"ωB97M-V": 108.7, "PBE0-D3(BJ)": 104.6, "r²SCAN-D4": 73.6, "LC-ωPBE-D3(BJ)": 153.5, "ωB97M-V in C-PCM": 106.2}, "energy_without_thermal_terms_by_ωB97M-V_kJ_per_mol": 38.1, "centre": "Ge2", "centre's_charge": -0.4, "centre's_neighbours": [{"atoms": "Ge2–Si4", "group": "SiH₃(F), which leaves", "length_ang": 3.377, "bond_order": 0.15, "charge": 1.03}, {"atoms": "Ge2–Si1", "group": "SiH₃", "length_ang": 2.426, "bond_order": 0.99, "charge": 0.34, "angle_from_the_leaving_atom": 85}, {"atoms": "Ge2–Si3", "group": "SiH₃", "length_ang": 2.41, "bond_order": 1.02, "charge": 0.36, "angle_from_the_leaving_atom": 110}, {"atoms": "Ge2–O6", "group": "OH(O)", "length_ang": 2.603, "bond_order": 0.18, "charge": -0.44, "hydrogen_bonds_accepted": 0, "angle_from_the_leaving_atom": 74}, {"atoms": "Ge2–H14", "group": "H", "length_ang": 1.585, "bond_order": 0.94, "charge": -0.12, "angle_from_the_leaving_atom": 151}], "other_changing_bonds": [{"atoms": "Si4–O6", "length_ang": 3.632, "bond_order": 0}, {"atoms": "O5–O6", "length_ang": 1.646, "bond_order": 0.83}]}, {"point": "the products' complex", "molecules": "GeSi₃H₁₀O + F⁻ + 4 H₂O", "free_energy_at_25_C_kJ_per_mol": {"ωB97M-V": -379.8, "PBE0-D3(BJ)": -359.3, "r²SCAN-D4": -370.4, "LC-ωPBE-D3(BJ)": -370.2, "ωB97M-V in C-PCM": -371.9}, "energy_without_thermal_terms_by_ωB97M-V_kJ_per_mol": -445.8, "centre": "Ge2", "centre's_charge": 0.46, "centre's_neighbours": [{"atoms": "Ge2–Si4", "group": "SiH₃(O), which leaves", "length_ang": 3.172, "bond_order": 0, "charge": 1.0}, {"atoms": "Ge2–Si1", "group": "SiH₃", "length_ang": 2.4, "bond_order": 0.97, "charge": 0.43}, {"atoms": "Ge2–Si3", "group": "SiH₃", "length_ang": 2.397, "bond_order": 0.97, "charge": 0.45}, {"atoms": "Ge2–O5", "group": "O(Si)", "length_ang": 1.861, "bond_order": 0.66, "charge": -0.95, "hydrogen_bonds_accepted": 2}, {"atoms": "Ge2–H14", "group": "H", "length_ang": 1.546, "bond_order": 0.94, "charge": -0.07}], "imaginary_modes_counted_as_real_per_cm": ["31i"]}], "barrier": {"at_25_C_kJ_per_mol": {"ωB97M-V": 108.7, "PBE0-D3(BJ)": 104.6, "r²SCAN-D4": 73.6, "LC-ωPBE-D3(BJ)": 153.5, "ωB97M-V in C-PCM": 106.2}, "range_over_the_methods_kJ_per_mol": 79.9, "that_range_as_percent_of_ωB97M-V's_barrier": 73, "by_ωB97M-V_it_runs": "from the separate reactants to saddle 2", "its_parts_by_ωB97M-V_kJ_per_mol": {"energy_in_a_vacuum": -37.6, "the_continuum": 75.7, "zero_point_energy": 7.0, "thermal_enthalpy": -3.2, "minus_T_times_entropy": 66.9}, "the_same_rise_by_the_structures'_B3LYP-D4_kJ_per_mol": 112.8}, "rates": [{"celsius": 25, "barrier_by_ωB97M-V_kJ_per_mol": 108.7, "log10_of_the_rate_per_second_with_1_mol_per_L_of_etchant_with_its_parts_together": {"ωB97M-V": -6.3, "PBE0-D3(BJ)": -5.5, "r²SCAN-D4": -0.1, "LC-ωPBE-D3(BJ)": -14.1, "ωB97M-V in C-PCM": -5.8}}, {"celsius": 80, "barrier_by_ωB97M-V_kJ_per_mol": 120.4, "log10_of_the_rate_per_second_with_1_mol_per_L_of_etchant_with_its_parts_together": {"ωB97M-V": -4.9, "PBE0-D3(BJ)": -4.3, "r²SCAN-D4": 0.3, "LC-ωPBE-D3(BJ)": -11.6, "ωB97M-V in C-PCM": -4.6}}], "another_path": {"mechanism": "oxidation in several steps", "points": ["the reactants' complex", "saddle 1", "intermediate 1", {"point": "held point 1", "what": "No lower saddle was found for this part, in which Ge2–Si4 breaks. In its place this is the structure relaxed with Ge2–Si4 held apart, from which DFT falls to the bonded side when it's let go.", "force_left_on_that_bond_eV_per_ang": 0.13, "free_energy_at_25_C_kJ_per_mol": {"ωB97M-V": 56.4, "PBE0-D3(BJ)": 65.2, "r²SCAN-D4": 60.5, "LC-ωPBE-D3(BJ)": 87.2, "ωB97M-V in C-PCM": 51.7}, "energy_without_thermal_terms_by_ωB97M-V_kJ_per_mol": -15.0, "centre": "Ge2", "centre's_charge": -0.53, "centre's_neighbours": [{"atoms": "Ge2–Si4", "group": "SiH₃(F), which leaves", "length_ang": 3.906, "bond_order": 0.05, "charge": 1.06}, {"atoms": "Ge2–Si1", "group": "SiH₃", "length_ang": 2.422, "bond_order": 1.03, "charge": 0.35, "angle_from_the_leaving_atom": 100}, {"atoms": "Ge2–Si3", "group": "SiH₃", "length_ang": 2.423, "bond_order": 1.03, "charge": 0.35, "angle_from_the_leaving_atom": 80}, {"atoms": "Ge2–H14", "group": "H", "length_ang": 1.593, "bond_order": 0.95, "charge": -0.12, "angle_from_the_leaving_atom": 163}]}, {"point": "intermediate 2", "what": "an intermediate with the bond broken and nothing in its place", "molecules": "GeSi₂H₇⁻ + SiH₃F + H₂O₂ + 3 H₂O", "free_energy_at_25_C_kJ_per_mol": {"ωB97M-V": 42.9, "PBE0-D3(BJ)": 47.9, "r²SCAN-D4": 44.8, "LC-ωPBE-D3(BJ)": 68.6, "ωB97M-V in C-PCM": 38.2}, "energy_without_thermal_terms_by_ωB97M-V_kJ_per_mol": -26.9, "centre": "Ge2", "centre's_charge": -0.49, "centre's_neighbours": [{"atoms": "Ge2–Si4", "group": "SiH₃(F), which leaves", "length_ang": 3.3, "bond_order": 0.17, "charge": 1.03}, {"atoms": "Ge2–Si1", "group": "SiH₃", "length_ang": 2.424, "bond_order": 1.01, "charge": 0.37, "angle_from_the_leaving_atom": 164}, {"atoms": "Ge2–Si3", "group": "SiH₃", "length_ang": 2.415, "bond_order": 1.02, "charge": 0.35, "angle_from_the_leaving_atom": 91}, {"atoms": "Ge2–H14", "group": "H", "length_ang": 1.588, "bond_order": 0.95, "charge": -0.12, "angle_from_the_leaving_atom": 98}], "imaginary_modes_counted_as_real_per_cm": ["16i"]}, {"point": "saddle 3", "what": "Between the two ends of its descents, Ge2–O5 forms, Si4–O5 forms, O5–O6 breaks and H21 moves from O5 to O6.", "unstable_mode_per_cm": "549i", "that_mode_mostly_changes": ["O5–O6", "Ge2–O5"], "free_energy_at_25_C_kJ_per_mol": {"ωB97M-V": 110.0, "PBE0-D3(BJ)": 104.6, "r²SCAN-D4": 71.8, "LC-ωPBE-D3(BJ)": 153.1, "ωB97M-V in C-PCM": 108.6}, "energy_without_thermal_terms_by_ωB97M-V_kJ_per_mol": 44.5, "centre": "Ge2", "centre's_charge": -0.42, "centre's_neighbours": [{"atoms": "Ge2–Si4", "group": "SiH₃(F), which leaves", "length_ang": 3.455, "bond_order": 0.13, "charge": 1.04}, {"atoms": "Ge2–Si1", "group": "SiH₃", "length_ang": 2.406, "bond_order": 1.02, "charge": 0.38, "angle_from_the_leaving_atom": 156}, {"atoms": "Ge2–Si3", "group": "SiH₃", "length_ang": 2.414, "bond_order": 1.01, "charge": 0.36, "angle_from_the_leaving_atom": 83}, {"atoms": "Ge2–O5", "group": "OH(O)", "length_ang": 2.68, "bond_order": 0.18, "charge": -0.42, "hydrogen_bonds_accepted": 1, "angle_from_the_leaving_atom": 72}, {"atoms": "Ge2–H14", "group": "H", "length_ang": 1.583, "bond_order": 0.94, "charge": -0.12, "angle_from_the_leaving_atom": 104}], "other_changing_bonds": [{"atoms": "Si4–O5", "length_ang": 3.662, "bond_order": 0}, {"atoms": "O5–O6", "length_ang": 1.659, "bond_order": 0.82}]}, "the products' complex"], "barrier_at_25_C_kJ_per_mol": {"ωB97M-V": 110.0, "PBE0-D3(BJ)": 104.6, "r²SCAN-D4": 71.8, "LC-ωPBE-D3(BJ)": 153.1, "ωB97M-V in C-PCM": 108.6}}, "a_third_path": {"mechanism": "oxidation in several steps", "points": ["the reactants' complex", {"point": "saddle 4", "what": "Between the two ends of its descents, Si4–O6 forms and H28 moves from O6 to F7.", "unstable_mode_per_cm": "124i", "that_mode_mostly_changes": ["Si4–O6", "O6–H28"], "free_energy_at_25_C_kJ_per_mol": {"ωB97M-V": 83.5, "PBE0-D3(BJ)": 77.4, "r²SCAN-D4": 72.8, "LC-ωPBE-D3(BJ)": 89.4, "ωB97M-V in C-PCM": 69.1}, "energy_without_thermal_terms_by_ωB97M-V_kJ_per_mol": 17.9, "centre": "Ge2", "centre's_charge": -0.19, "centre's_neighbours": [{"atoms": "Ge2–Si4", "group": "SiH₃(O), which leaves", "length_ang": 2.458, "bond_order": 0.84, "charge": 0.58}, {"atoms": "Ge2–Si1", "group": "SiH₃", "length_ang": 2.395, "bond_order": 1.0, "charge": 0.41, "angle_from_the_leaving_atom": 113}, {"atoms": "Ge2–Si3", "group": "SiH₃", "length_ang": 2.395, "bond_order": 1.0, "charge": 0.41, "angle_from_the_leaving_atom": 113}, {"atoms": "Ge2–H14", "group": "H", "length_ang": 1.559, "bond_order": 0.96, "charge": -0.08, "angle_from_the_leaving_atom": 114}], "other_changing_bonds": [{"atoms": "Si4–O6", "length_ang": 2.208, "bond_order": 0.21}, {"atoms": "O6–H28", "length_ang": 1.262, "bond_order": 0.38}, {"atoms": "F7–H28", "length_ang": 1.095, "bond_order": 0.45}]}, {"point": "intermediate 3", "what": "an intermediate with the bond whole", "molecules": "GeSi₃H₁₁O₂⁻ + HF + 3 H₂O", "free_energy_at_25_C_kJ_per_mol": {"ωB97M-V": 79.0, "PBE0-D3(BJ)": 74.2, "r²SCAN-D4": 69.4, "LC-ωPBE-D3(BJ)": 89.2, "ωB97M-V in C-PCM": 65.7}, "energy_without_thermal_terms_by_ωB97M-V_kJ_per_mol": 7.7, "centre": "Ge2", "centre's_charge": -0.23, "centre's_neighbours": [{"atoms": "Ge2–Si4", "group": "SiH₃(O), which leaves", "length_ang": 2.517, "bond_order": 0.76, "charge": 0.65}, {"atoms": "Ge2–Si1", "group": "SiH₃", "length_ang": 2.401, "bond_order": 1.0, "charge": 0.39, "angle_from_the_leaving_atom": 108}, {"atoms": "Ge2–Si3", "group": "SiH₃", "length_ang": 2.398, "bond_order": 1.0, "charge": 0.4, "angle_from_the_leaving_atom": 115}, {"atoms": "Ge2–H14", "group": "H", "length_ang": 1.565, "bond_order": 0.95, "charge": -0.09, "angle_from_the_leaving_atom": 120}]}, {"point": "saddle 5", "what": "Between the two ends of its descents, Ge2–O6 forms, Ge2–Si4 breaks, O5–O6 breaks, H23 moves from O8 to O9, H24 moves from F7 to O8 and H26 moves from O9 to O5.", "unstable_mode_per_cm": "121i", "that_mode_mostly_changes": ["Ge2–Si4", "Si4–O6"], "free_energy_at_25_C_kJ_per_mol": {"ωB97M-V": 111.1, "PBE0-D3(BJ)": 103.3, "r²SCAN-D4": 83.0, "LC-ωPBE-D3(BJ)": 133.3, "ωB97M-V in C-PCM": 99.3}, "energy_without_thermal_terms_by_ωB97M-V_kJ_per_mol": 34.2, "centre": "Ge2", "centre's_charge": -0.23, "centre's_neighbours": [{"atoms": "Ge2–Si4", "group": "SiH₃(O), which leaves", "length_ang": 2.582, "bond_order": 0.62, "charge": 0.74}, {"atoms": "Ge2–Si1", "group": "SiH₃", "length_ang": 2.397, "bond_order": 1.0, "charge": 0.39, "angle_from_the_leaving_atom": 120}, {"atoms": "Ge2–Si3", "group": "SiH₃", "length_ang": 2.402, "bond_order": 1.0, "charge": 0.39, "angle_from_the_leaving_atom": 119}, {"atoms": "Ge2–O6", "group": "O(O)(Si)", "length_ang": 2.749, "bond_order": 0.09, "charge": -0.55, "hydrogen_bonds_accepted": 1, "angle_from_the_leaving_atom": 39}, {"atoms": "Ge2–H14", "group": "H", "length_ang": 1.57, "bond_order": 0.95, "charge": -0.1, "angle_from_the_leaving_atom": 105}], "other_changing_bonds": [{"atoms": "Si4–O6", "length_ang": 1.776, "bond_order": 0.53}, {"atoms": "O5–O6", "length_ang": 1.515, "bond_order": 0.92}, {"atoms": "F7–H24", "length_ang": 1.052, "bond_order": 0.5}, {"atoms": "O8–H24", "length_ang": 1.335, "bond_order": 0.32}]}, "the products' complex"], "barrier_at_25_C_kJ_per_mol": {"ωB97M-V": 111.1, "PBE0-D3(BJ)": 103.3, "r²SCAN-D4": 83.0, "LC-ωPBE-D3(BJ)": 133.3, "ωB97M-V in C-PCM": 99.3}}, "net_reaction": {"about": "That bond's reaction with the neutral reagent, between separate molecules in the continuum with no explicit water, each at 1 mol/L but for water, which is pure. The path's own products may differ from these, as by taking up water. Against eight measured equilibria, ωB97M-V's net reactions are 28 kJ/mol (109%) too favourable for the four in which HF replaces a borate's OH, and 6 (47%) off on average for the rest.", "smiles": "OO + [SiH3][GeH]([SiH3])[SiH3] >> O + [SiH3][O][GeH]([SiH3])[SiH3]", "free_energy_at_25_C_kJ_per_mol": {"ωB97M-V": -410.6, "PBE0-D3(BJ)": -389.5, "r²SCAN-D4": -400.3, "LC-ωPBE-D3(BJ)": -403.6, "CCSD(T)": -415.7, "ωB97M-V in C-PCM": -409.4}, "energy_without_thermal_terms_by_ωB97M-V_kJ_per_mol": -423.3}, "other_saddles_or_held_points": {"about": "These are the structures' own B3LYP-D4 energies, with no thermal terms, above the reactants' complex. None is on the paths above.", "list": [{"between": ["the reactants' complex", "the products' complex"], "is_a_saddle": true, "energy_kJ_per_mol": 82.7, "changing_bonds_ang": ["Ge–Si 2.66", "Ge–O 2.73", "O–O 1.58", "O–H 1.46", "F–H 1.00"]}]}, "starts_in_the_search": 18504, "series": ["Ge–SiH₃, with H or SiH₃ on the centre, in which what changes is the number of SiH₃ groups on the centre", "GeH–SiH₃, with SiH₃ or GeH₃ on the centre, in which what changes is the number of GeH₃ groups on the centre", "MH with three M′H₃ groups, one of which leaves, in which what changes is the elements M and M′", "GeH(SiH₃)₂–SiH₃ with each etchant"], "structures_ang": {"the separate cluster": ["Si 1.517 1.681 0.146", "Ge -0.335 0.299 -0.470", "Si 0.434 -1.801 -1.315", "Si -1.781 -0.033 1.405", "H 1.044 3.000 0.644", "H 2.298 1.022 1.225", "H 2.415 1.908 -1.017", "H -1.134 1.016 -1.584", "H 1.203 -2.516 -0.263", "H -0.711 -2.656 -1.726", "H 1.320 -1.600 -2.492", "H -2.950 -0.870 1.029", "H -2.279 1.270 1.921", "H -1.041 -0.719 2.496"], "the reactants' complex": ["Si -2.216 -0.494 0.228", "Ge -0.361 -1.309 -1.040", "Si 1.173 -2.432 0.411", "Si -1.146 -2.834 -2.706", "O -0.324 2.627 -0.733", "O -0.510 3.875 -0.025", "F 1.912 1.858 0.187", "O 3.312 0.167 -1.208", "O 1.067 1.329 2.557", "O -1.124 2.933 2.431", "H -1.765 0.228 1.444", "H -3.051 -1.648 0.656", "H -3.061 0.418 -0.585", "H 0.347 -0.135 -1.748", "H 1.678 -1.517 1.466", "H 2.328 -2.982 -0.344", "H 0.467 -3.562 1.073", "H -0.019 -3.343 -3.532", "H -1.810 -3.994 -2.055", "H -2.129 -2.177 -3.607", "H 0.582 2.318 -0.406", "H -0.801 3.568 0.879", "H 2.677 -0.244 -1.813", "H 2.764 0.808 -0.676", "H 0.862 0.382 2.583", "H 1.431 1.491 1.637", "H -0.369 2.295 2.534", "H -1.916 2.374 2.394"], "saddle 1": ["Si -1.747 -2.503 0.012", "Ge -2.035 -0.653 -1.481", "Si -4.233 0.195 -1.065", "Si -0.236 0.968 -1.139", "O 3.979 0.662 0.422", "O 3.701 1.136 -0.913", "F 1.455 2.378 -0.707", "O 1.949 2.127 1.860", "O 0.771 -0.292 2.442", "O 2.443 -1.547 0.681", "H -0.448 -3.192 -0.227", "H -2.820 -3.532 -0.091", "H -1.733 -2.021 1.422", "H -2.085 -1.275 -2.907", "H -4.330 0.711 0.330", "H -5.298 -0.834 -1.229", "H -4.568 1.325 -1.977", "H 0.916 0.061 -1.322", "H -0.492 1.948 -2.218", "H -0.590 1.385 0.234", "H 3.454 -0.186 0.475", "H 2.827 1.629 -0.818", "H 1.638 2.318 0.936", "H 2.816 1.713 1.680", "H 1.099 0.628 2.267", "H -0.164 -0.282 2.189", "H 1.764 -1.165 1.294", "H 1.968 -1.700 -0.150"], "intermediate 1": ["Si -2.048 -0.481 -3.997", "Ge -0.526 0.502 -2.413", "Si 1.099 -1.260 -2.207", "Si -1.496 1.339 -0.138", "O -0.276 -1.619 3.318", "O -0.191 -1.777 1.885", "F -2.137 1.874 1.443", "O 2.349 -0.852 1.442", "O 1.931 1.608 2.694", "O -0.635 1.019 3.546", "H -2.763 -1.646 -3.394", "H -3.114 0.476 -4.422", "H -1.431 -0.989 -5.259", "H 0.259 1.512 -3.334", "H 1.659 -1.806 -3.480", "H 0.543 -2.431 -1.467", "H 2.293 -0.818 -1.417", "H -0.101 1.585 0.304", "H -2.235 2.408 -0.857", "H -2.116 0.000 0.015", "H -0.471 -0.640 3.419", "H 0.741 -1.504 1.692", "H 2.536 -0.825 0.487", "H 3.063 -1.387 1.824", "H 1.892 2.291 2.008", "H 2.135 0.776 2.209", "H -1.225 1.342 2.830", "H 0.269 1.303 3.268"], "saddle 2": ["Si -2.793 -0.200 -2.694", "Ge -1.937 -0.158 -0.424", "Si -1.044 -2.396 -0.391", "Si 0.365 1.993 -1.641", "O 0.343 0.926 2.985", "O -0.479 0.588 1.600", "F 1.549 2.833 -2.424", "O 2.743 -0.714 0.564", "O 1.357 -1.630 2.774", "O 2.663 1.769 1.749", "H -3.729 -1.316 -3.043", "H -3.526 1.054 -3.052", "H -1.677 -0.301 -3.684", "H -3.306 -0.437 0.324", "H -0.779 -2.876 1.003", "H 0.282 -2.448 -1.081", "H -1.856 -3.484 -1.024", "H 0.292 2.614 -0.307", "H 0.841 0.597 -1.638", "H -0.843 2.213 -2.459", "H 1.157 1.320 2.577", "H -0.850 1.470 1.413", "H 2.147 -0.755 -0.200", "H 2.237 -1.134 1.304", "H 0.940 -0.752 2.962", "H 0.623 -2.195 2.486", "H 2.532 2.479 1.102", "H 2.749 0.941 1.215"], "the products' complex": ["Si 3.570 -1.108 0.435", "Ge 1.817 -1.077 -1.204", "Si 1.351 1.044 -2.218", "Si -0.255 -3.045 0.173", "O 0.275 -1.541 -0.271", "O -1.987 0.042 -1.103", "F -2.113 1.784 0.896", "O -4.186 1.295 2.407", "O -0.012 0.445 1.814", "O -1.238 4.038 -0.097", "H 3.368 -0.001 1.402", "H 4.877 -0.937 -0.249", "H 3.553 -2.405 1.158", "H 1.982 -2.211 -2.241", "H 2.622 1.535 -2.810", "H 0.329 0.908 -3.283", "H 0.889 1.999 -1.183", "H 0.786 -3.752 0.960", "H -1.472 -2.860 0.997", "H -0.577 -3.857 -1.028", "H -1.220 -0.504 -0.848", "H -2.063 0.705 -0.372", "H -3.393 1.469 1.831", "H -4.186 0.337 2.542", "H 0.099 -0.240 1.127", "H -0.793 0.967 1.505", "H -1.566 3.178 0.279", "H -0.459 3.793 -0.618"], "held point 1": ["Si -1.783 -1.403 1.844", "Ge -1.683 -1.945 -0.515", "Si -3.608 -0.577 -1.058", "Si 0.116 1.242 -1.878", "O 2.914 -0.361 0.829", "O 3.681 0.440 -0.096", "F 0.731 2.757 -2.042", "O 1.218 1.373 2.215", "O 2.547 2.880 0.323", "O 1.721 -2.127 -0.777", "H -0.805 -2.182 2.668", "H -3.085 -1.548 2.572", "H -1.399 0.030 2.067", "H -2.489 -3.316 -0.414", "H -3.324 0.876 -0.838", "H -4.879 -0.833 -0.306", "H -4.002 -0.672 -2.500", "H 1.180 0.317 -2.306", "H -1.068 1.176 -2.758", "H -0.232 1.099 -0.454", "H 2.436 -1.001 0.224", "H 3.259 1.339 -0.008", "H 0.289 1.123 2.082", "H 1.735 0.659 1.778", "H 1.920 2.542 1.005", "H 1.991 3.185 -0.412", "H 1.886 -3.024 -0.447", "H 0.732 -2.048 -0.798"], "intermediate 2": ["Si -1.342 -1.823 1.749", "Ge -1.116 -1.163 -0.572", "Si -2.592 0.737 -0.364", "Si 0.025 -0.060 -3.466", "O 2.188 -1.039 -0.232", "O 2.779 0.054 -0.961", "F 0.351 0.517 -4.981", "O 2.296 -0.510 2.476", "O 1.442 2.203 -0.110", "O 0.707 1.706 2.462", "H -0.397 -2.913 2.148", "H -2.692 -2.321 2.164", "H -1.044 -0.698 2.687", "H -2.186 -2.188 -1.142", "H -1.934 1.828 0.422", "H -3.919 0.533 0.301", "H -2.920 1.357 -1.687", "H -1.354 -0.573 -3.565", "H 0.160 1.121 -2.595", "H 1.041 -1.104 -3.251", "H 1.237 -1.074 -0.547", "H 2.298 0.860 -0.605", "H 1.943 -1.284 2.940", "H 2.256 -0.746 1.518", "H 1.116 2.061 0.817", "H 0.641 2.229 -0.656", "H 1.233 0.872 2.557", "H -0.218 1.419 2.494"], "saddle 3": ["Si -1.444 -2.442 2.098", "Ge -1.432 -1.205 0.035", "Si -3.196 0.352 0.575", "Si -0.463 1.323 -2.111", "O 1.227 -0.933 0.225", "O 2.875 -0.748 0.172", "F -0.217 2.570 -3.155", "O 0.637 1.219 1.919", "O 2.821 2.041 0.473", "O 3.311 -1.225 -2.505", "H -0.524 -3.620 2.048", "H -2.759 -2.986 2.560", "H -0.948 -1.592 3.223", "H -2.219 -2.223 -0.888", "H -2.692 1.351 1.567", "H -4.444 -0.217 1.174", "H -3.645 1.151 -0.606", "H -1.653 0.617 -2.621", "H -0.658 1.952 -0.793", "H 0.769 0.514 -2.198", "H 1.009 -0.780 -0.715", "H 2.914 0.236 0.265", "H -0.241 1.602 1.773", "H 0.671 0.431 1.330", "H 1.990 1.956 0.998", "H 2.549 2.452 -0.362", "H 2.586 -0.748 -2.936", "H 3.177 -1.049 -1.541"], "saddle 4": ["Si -2.065 1.830 2.902", "Ge -1.267 -0.413 2.641", "Si 0.511 -0.641 4.230", "Si -0.589 -0.949 0.339", "O 1.277 -1.829 -1.960", "O -0.086 -1.371 -1.769", "F -1.377 -3.161 -2.599", "O -0.627 0.697 -3.401", "O 2.798 0.389 -1.613", "O 1.633 2.193 -3.300", "H -2.480 2.149 4.298", "H -1.004 2.807 2.527", "H -3.239 2.100 2.025", "H -2.415 -1.312 3.192", "H 1.653 0.243 3.861", "H 0.111 -0.280 5.620", "H 1.033 -2.036 4.273", "H -1.880 -0.697 -0.350", "H -0.159 -2.353 0.539", "H 0.488 0.059 0.202", "H 1.810 -0.997 -1.830", "H -0.419 -0.089 -2.822", "H 0.793 1.677 -3.424", "H -0.834 0.323 -4.271", "H 2.426 1.087 -2.211", "H 2.620 0.710 -0.716", "H 2.061 2.196 -4.170", "H -0.773 -2.332 -2.212"], "intermediate 3": ["Si 3.045 -0.010 1.538", "Ge 1.225 1.525 1.848", "Si 2.016 3.539 0.814", "Si -0.837 0.527 0.808", "O -2.819 0.151 -1.223", "O -2.325 -0.474 -0.012", "F -4.303 -0.795 1.332", "O -1.402 -3.020 -0.403", "O 0.791 -2.165 -1.811", "O -1.041 -0.585 -3.136", "H 3.028 -0.529 0.137", "H 4.411 0.547 1.765", "H 2.923 -1.203 2.425", "H 1.261 1.849 3.379", "H 2.211 3.332 -0.651", "H 1.043 4.661 0.956", "H 3.317 4.038 1.348", "H -0.872 -0.622 1.757", "H -0.150 0.454 -0.506", "H -1.733 1.688 1.043", "H -2.167 -0.155 -1.913", "H -1.818 -2.126 -0.298", "H -1.989 -3.504 -1.003", "H -3.464 -0.655 0.765", "H 0.073 -2.538 -1.241", "H 1.342 -1.637 -1.211", "H -0.330 -1.126 -2.708", "H -1.435 -1.170 -3.800"], "saddle 5": ["Si -2.471 1.570 0.653", "Ge -1.276 1.250 -1.400", "Si -2.240 -0.740 -2.336", "Si 1.289 1.534 -1.465", "O 2.195 0.508 0.953", "O 0.980 0.694 0.069", "F -0.473 -2.205 2.372", "O 0.327 -1.935 0.141", "O 3.045 -2.019 0.297", "O 0.774 0.086 3.233", "H -1.976 2.771 1.388", "H -2.252 0.404 1.556", "H -3.950 1.737 0.530", "H -1.824 2.367 -2.357", "H -2.440 -1.796 -1.304", "H -1.367 -1.336 -3.390", "H -3.571 -0.518 -2.976", "H 1.246 3.021 -1.311", "H 2.773 1.236 -1.366", "H 1.192 1.278 -2.958", "H 1.718 0.382 1.819", "H 0.401 -0.951 0.029", "H 1.279 -2.211 0.134", "H -0.129 -2.112 1.383", "H 3.503 -2.011 -0.557", "H 2.879 -1.067 0.512", "H 0.259 -0.721 3.015", "H 0.108 0.784 3.336"]}, "run_times": ["search by a learned potential (OrbMol-v2) plus a model of solvation, 4 runs (28 atoms): 285 to 636 s each on 32 vCPUs (AMD EPYC).", "convergence of saddles, with the descents to their ends, by B3LYP-D4 in C-PCM water, in PySCF, 9 runs (28 atoms): 507 to 3,647 s each on 8 vCPUs (AMD EPYC, Intel Xeon).", "relaxation of the lowest candidates by B3LYP-D4 in C-PCM water, in PySCF, 6 runs (28 atoms): 59 to 1,540 s each on 8 vCPUs (AMD EPYC, Intel Xeon).", "vibrations by B3LYP-D4 in C-PCM water, in PySCF, 11 runs (28 atoms): 517 to 1,497 s each on 32 vCPUs (AMD EPYC, Intel Xeon).", "def2-TZVPD single points in PySCF, in four functionals in SMD water, and in ωB97M-V also in C-PCM and a vacuum, 18 runs (3 to 28 atoms): 18 to 1,511 s each on 4 vCPUs (AMD EPYC, Intel Xeon).", "search by a learned potential (OrbMol-v2) plus a model of solvation, 4 runs (14 to 15 atoms): 23 to 355 s each on 16 vCPUs (AMD EPYC, Intel Xeon).", "relaxation of the lowest candidates by B3LYP-D4 in C-PCM water, in PySCF, 5 runs (3 to 15 atoms): 17 to 232 s each on 4 vCPUs (AMD EPYC, Intel Xeon).", "vibrations by B3LYP-D4 in C-PCM water, in PySCF, 2 runs (14 to 15 atoms): 105 to 154 s each on 16 vCPUs (AMD EPYC).", "vibrations by B3LYP-D4 in C-PCM water, in PySCF, 3 runs (3 to 14 atoms): 7 to 247 s each on 4 vCPUs (AMD EPYC).", "search by a learned potential (OrbMol-v2) plus a model of solvation, 2 runs (3 to 4 atoms): 10 to 60 s each on 4 vCPUs (AMD EPYC)."]}